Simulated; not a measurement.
{"formula": "LaIr2SnAs", "space_group": "P4/nmm", "property": "optical response and colour of a metal", "method": {"name": "r²SCAN", "program": "dft", "known_error": "In our tests on 21 metals, its reflectance near 633 nm missed the measured one by 4 percentage points in the median, but by 19 to 28 in copper, TiN and AuAl₂, and in an earlier test by 38 in VN."}, "notes": ["The spectrum is that of independent particles, without local fields or spin–orbit coupling. The free electrons' damping isn't calculated, but taken as 0.1 eV. The transitions between bands are smeared by 0.1 eV, and their lifetimes, which would smooth peaks and dips, are left out.", "A reflectance is a flat surface's at normal incidence, and the colour is that of its mirror reflection in daylight. They and ε are means over polarisations. The film is free-standing and has that mean ε, and the sunlight is AM1.5G. The sphere is far smaller than the wavelength, and a value for a range is a mean over photon energy. The dip is the lowest clear local minimum from 390 to 750 nm, and its place is only rough.", "r²SCAN misplaces the f levels of La, so the transitions from or to them are unreliable.", "The lowest plasmon is taken as the first energy at which ε₁ rises through zero with an ε₂ under 2, or under 5 if that zero is sharp. The strongest peak of energy loss can lie far higher. Over 8 eV ε₁ often grazes zero, so the plasmon can be many eV wide, and another zero could have counted. Its energy hasn't been tested against measurement."], "structure": {"origin_choice": 2, "cell": {"a": 4.488, "c": 10.171}, "sites": [["La", "2c", 0.25, 0.25, 0.2684], ["Ir", "2a", 0.75, 0.25, 0], ["Ir", "2c", 0.25, 0.25, 0.6016], ["Sn", "2c", 0.25, 0.25, 0.8622], ["As", "2b", 0.75, 0.25, 0.5]], "relaxed_in": "r²SCAN", "starting_structure": "a calculated one from the Open Quantum Materials Database"}, "values": {"unscreened_plasma_energy_of_free_electrons_eV": 3.54, "least_unscreened_plasma_energy_over_polarisations_eV": 2.5, "polarisation_of_plasmon_and_onset": "across c", "lowest_plasmon_eV": 16.39, "interband_onset_eV": null, "reflectance_percent": {"450 nm": 43, "550 nm": 40, "633 nm": 47, "650 nm": 48}, "permittivity_at_633_nm": {"ε1": 0.91, "ε2": 14}, "dip_in_reflectance": {"wavelength_nm": 560, "reflectance_percent": 40}, "interband_ε2": {"0.5 eV": 35, "0.75 eV": 25, "1 eV": 29, "1.25 eV": 27, "1.5 eV": 19, "2 eV": 13, "3 eV": 12, "5 eV": 9.5}, "colour_CIELAB": {"L*": 71, "a*": 3, "b*": -1, "C*": 3}, "sunlight_absorbed_by_an_opaque_piece_percent": 49, "daylight_through_a_10_nm_film_percent": 34, "width_of_hyperbolic_range_eV": 0.0, "absorption_of_a_small_sphere_in_water_um2_per_um3": {"400 to 700 nm": 15, "700 to 1350 nm": 6.3}, "mean_interband_ε2_from_800_to_2500_nm": 26}, "ground_state": {"method": "r²SCAN", "program": "dft", "energy_above_hull_meV_per_atom": 21, "magnetic_order": "none"}, "notes_on_the_results": {"notes": ["The free electrons' plasma energy is 3.54 eV (4.0 across c and 2.5 along c). The plasmon is given for light polarised across c, where the crystal conducts best. That polarisation's ε₁ first rises through zero at 0.84 eV, but with an ε₂ of 26 that is too damped to count as a plasmon. The lowest zero that is sharp, or has little loss, is the plasmon at 16.39 eV.", "Up to 8 eV, the mean ε₂ of the transitions between bands has a local peak of 15 at 2.5 eV. For light polarised across c, the ε₂ of the transitions between bands is already over 1 at 0.3 eV, the lowest energy that is looked at, so no onset is given. A clear window, in which it stays under 1 just above the plasmon, is looked for only where the plasmon lies under 5 eV.", "At 633 nm, by axis, ε is −2.0 + 15i across c and 6.7 + 11i along c. Depending on the polarisation, it reflects 52% across c and 38% along c, a contrast of 13 points by the unrounded values.", "Between 0.5 and 5 eV, a small sphere of it in water absorbs with its most prominent peak at 2.09 eV, where its cross-section for each volume is 15 μm² per μm³ and ε is 0.38 + 12i for the polarisation that absorbs most. By 5 eV that cross-section has risen further, to 45. The sphere's plasmon needs ε₁ near −3.5 and a small ε₂.", "From 5.87 eV to 6.37 eV, ε₁ is negative for one polarisation and positive for another, and that is the widest of several such stretches. But to count as hyperbolic it has to be larger in size than ε₂ in both, and no such range is 0.05 eV wide. Within that stretch it comes nearest at 6.16 eV, where ε is 1.4 + 8.5i across c and −0.84 + 7.2i along c."]}, "run_times": {"this_property": ["r²SCAN single point with independent-particle optics (10 atoms, 294 k-points, 147-point k-mesh for the optics, 179 bands, k·p interpolation between the k-points): 1.7 min on 4 vCPUs (AMD EPYC)."]}}